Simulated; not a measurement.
{"formula": "Zr2TiNi3PdAs4", "space_group": "Pm", "property": "orbital make-up of the electronic states", "method": {"name": "r²SCAN, with Löwdin's projections of the states", "program": "our DFT code", "known_error": "In our tests on 61 crystals, our DFT code and VASP agreed within 0.05 eV on a centre and 1 point on a share nine times in ten, but another choice of orbitals often changes a share by 10 to 60% of itself, and typically moves a centre by 0.1 eV, or by 0.3 for an early metal's d and 0.7 for a metal's p."}, "notes": ["Our DFT code projects the states on free atoms' orbitals, made orthogonal by Löwdin's method, and our own script averages over energy, so counts and shares are approximate.", "A shell's centre is the mean energy of the middle 80% of its filled states, over all its element's atoms, and its marks are the means around their 10% and 90% points. Its count includes its share of the bonds, so a formally empty shell has one too.", "Energies are from the Fermi level, and states are counted down to −12 eV, or −17 for Zr 4d, Ti 3d, As 4s and As 4p. A shell may have gaps between its marks, so its centre is a mean and needn't be a level. Weight in a distant band can pull a mark far out, and the centre too.", "Densities of states are of both spins, and are converged to about 5%, except beside narrow peaks and in dips. Those at the Fermi level are averaged over about 0.1 eV, so beside a steep edge they take in its tail.", "The rest of the states lies in shells that aren't named, such as most elements' outer s, or in no orbital, as between the atoms. Most metals' empty p shells aren't projected on, so their neighbours' counts and shares take in part of that weight."], "values": {"filled_shells": {"Zr 4d": {"electrons_per_atom": 3.2, "centre_eV": -3.05, "lower_mark_eV": null, "upper_mark_eV": -0.7}, "Ti 3d": {"electrons_per_atom": 3.0, "centre_eV": -2.25, "lower_mark_eV": -6.2, "upper_mark_eV": -0.6}, "Ni 3d": {"electrons_per_atom": 8.9, "centre_eV": -2.17, "lower_mark_eV": -4.0, "upper_mark_eV": -0.9}, "Pd 4d": {"electrons_per_atom": 9.2, "centre_eV": -3.82, "lower_mark_eV": -5.6, "upper_mark_eV": -1.8}, "As 4s": {"electrons_per_atom": 1.6, "centre_eV": -12.17, "lower_mark_eV": -13.0, "upper_mark_eV": -8.5}, "As 4p": {"electrons_per_atom": 3.8, "centre_eV": -4.33, "lower_mark_eV": -6.4, "upper_mark_eV": -1.4}}, "states_at_the_fermi_level_per_eV_per_atom": 0.18, "mean_states_per_eV_per_atom_in_ranges_from_the_fermi_level": {"−1.5 to 0 eV": 0.69, "−0.3 to 0 eV": 0.16, "0 to 0.3 eV": 0.49, "0 to 1.5 eV": 0.61}, "shares_at_the_fermi_level_percent": {"Ni 3d": 30, "Zr 4d": 25, "Ti 3d": 22, "As 4p": 14, "Pd 4d": 4, "As 4s": 1, "the rest": 4}, "states_at_the_fermi_level_per_eV_per_atom_of_its_element": {"Zr 4d": 0.25, "Ti 3d": 0.43, "Ni 3d": 0.19, "Pd 4d": 0.076, "As 4s": 0.005, "As 4p": 0.069}}, "structure": {"cell": {"a": 6.365, "b": 3.805, "c": 7.352, "beta": 90.44}, "sites": [["Zr", "1a", 0, 0, 0], ["Zr", "1b", 0.4482, 0.5, 0.4981], ["Ti", "1a", 0.5043, 0, 0.8639], ["Ni", "1a", 0.1251, 0, 0.6278], ["Ni", "1b", 0.3265, 0.5, 0.1225], ["Ni", "1b", 0.8378, 0.5, 0.7356], ["Pd", "1a", 0.6024, 0, 0.2439], ["As", "1a", 0.1995, 0, 0.3121], ["As", "1a", 0.7503, 0, 0.5698], ["As", "1b", 0.2185, 0.5, 0.808], ["As", "1b", 0.7064, 0.5, 0.0411]], "relaxed_in": "r²SCAN", "starting_structure": "a calculated one from the Open Quantum Materials Database"}, "ground_state": {"method": "r²SCAN", "program": "our DFT code", "energy_above_hull_meV_per_atom": 43, "magnetic_order": "none"}, "notes_on_the_results": {"notes": ["Part of Zr 4d lies far down, among the s bands, which pull its lower mark down to −7.9 eV, so that isn't given as a value.", "Within 1.5 eV of the Fermi level the density of states, per eV and atom and averaged over about 0.1 eV, is highest (1.06) at the lower end of that range. Within 1.5 eV of the Fermi level it is lowest (0.15) at −0.10 eV."]}, "run_times": {"this_property": ["Our DFT code, r²SCAN single point with density of states (11 atoms, 270 k-points, 1,683-point k-mesh for the density of states): 3.3 min on 16 vCPUs (Intel Xeon)."]}}